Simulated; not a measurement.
{"formula": "Zr3Co8Cu", "space_group": "R3m", "property": "magnetic ground state among collinear orders", "method": {"name": "r²SCAN", "program": "dft", "known_error": "On metals of V to Ni other than oxides and halides in our tests, it told rightly whether a magnet has a net moment or is an antiferromagnet in 82 of 96, made strong magnets' net moments 14% too large on average, and gave moments to 13 of 22 that have no magnetic order. Its competing phases and elements may have used any of our builds. Put on one zero, their energies agreed within 0.13 meV per atom in nine of ten, but about one magnetic run in fifty ended in another state."}, "notes": ["The moments are spins alone, and a site's is that within a sphere whose radius is about 0.4 of its atom's shortest bond.", "A label such as Zr1 counts that element's sites, in the structure's order.", "Moments that are too large can reverse the polarisation's sign, as they do in iron.", "r²SCAN puts the magnetic metals Cr, Fe and Co too low in energy beside many of their compounds, so one that has been made can seem unstable, most of all where that element is among its competing phases.", "In our tests r²SCAN made most magnetic metals' net moments too large, a few by over half. A weak moment can be several times too large, and even a large one may not be real."], "caution": "Some of these results are doubtful; see the notes after them.", "values": {"magnetic_order": "ferromagnetic", "kind_of_order_is_decided_in_this_method": true, "net_moment_μB_per_formula_unit": 9.59, "magnetisation_T": 0.7, "site_moments_μB": {"Zr1": -0.32, "Zr2": -0.36, "Zr3": -0.36, "Co1": 1.7, "Co2": 1.51, "Co3": 1.56, "Co4": 1.47}, "spin_polarisation_at_fermi_level_percent": -49, "list_of_orders": [{"order": "parallel spins", "energy_meV_per_magnetic_atom": 0}, {"order": "spins opposed in none of the Co1–Co4 pairs at 2.40 Å, none of the Co1–Co3 pairs at 2.41 Å, none of the Co2–Co4 pairs at 2.43 Å and all of the Co2–Co3 pairs at 2.43 Å", "energy_meV_per_magnetic_atom": 18.2}, {"order": "spins opposed in all of the Co1–Co4 pairs at 2.40 Å, none of the Co1–Co3 pairs at 2.41 Å, none of the Co2–Co4 pairs at 2.43 Å and none of the Co2–Co3 pairs at 2.43 Å", "energy_meV_per_magnetic_atom": 23}]}, "structure": {"cell": {"a": 4.844, "c": 23.674}, "sites": [["Zr", "3a", 0, 0, 0], ["Zr", "3a", 0, 0, 0.1294], ["Zr", "3a", 0, 0, 0.5156], ["Co", "3a", 0, 0, 0.3173], ["Co", "3a", 0, 0, 0.8176], ["Co", "9b", 0.1667, 0.8333, 0.4001], ["Co", "9b", 0.1648, 0.8352, 0.9021], ["Cu", "3a", 0, 0, 0.6353]], "relaxed_in": "r²SCAN", "starting_structure": "a calculated one from the Alexandria database"}, "ground_state": {"method": "r²SCAN", "program": "dft", "energy_above_hull_meV_per_atom": 47}, "notes_on_the_results": {"notes": ["By their coarse meshes of k-points, the list's energies can be several meV off.", "The polarisation is averaged over about 0.1 eV, and is negative since it favours the minority spin.", "The opposed moments on Zr are too small to count in the order's name, and over 0.5 μB they would make it ferrimagnetic.", "This is the lowest state found from 20 collinear starts. The list's distances and energies, per Co, are from rougher runs with fewer k-points, on the structure relaxed from parallel spins. With the two compared states relaxed and with the full k-points, the best other state lies 13.1 meV per Co higher. The best other state turns over less often than the simplest orders do, as with two layers up and two down, or unevenly, as with one spin in four. Against parallel spins, the lowest of the simplest lies at +40 meV per Co with the full k-points. The list leaves out further states, from +30 up."]}}